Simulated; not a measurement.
{"series": "Ions by the loss of X from Al(tBu)X, in the gas", "what_changes": "the ligand X", "about": "These values are gathered from the members' own records, and the series may have further members that aren't given here. A pair of members is compared in the methods that have both. The methods disagree on it if two put it in opposite orders, each by more than any stated margin, and it's otherwise too close to tell if one is within that margin. Signs are counted likewise. A percentage is null where the mean size is within the margin. Agreement between methods doesn't show that they're right.", "quantities": [{"quantity": "the threshold at 0 K of dissociative attachment, with the electron on what is lost, in eV", "methods_and_checks": ["A threshold is the least energy that an electron has to bring for the parts at rest, with no barrier or resonance calculated, and a negative one means that the step gives out energy. Single points in PySCF, in a triple-zeta basis with diffuse functions (quadruple zeta for CCSD(T)), on ωB97X-D3(BJ) structures, with a shared spin–orbit shift and, unless the value is vertical, zero-point energy. A member may never have been made. Each ion has the lowest form that any start reached. Other isomers weren't searched for, and may lie lower. Thresholds of attachment aren't checked against measurements."], "members": [{"member": "e⁻ + AlH(tBu) → Al(tBu) + H⁻ (X = H)", "ωB97M-V": 1.12, "PBE0-D3(BJ)": 1.45, "r²SCAN-D4": 1.56, "B2GP-PLYP-D3(BJ)": 1.45, "CCSD(T)": 1.24}, {"member": "e⁻ + AlMe(tBu) → Al(tBu) + CH3⁻ (X = Me)", "ωB97M-V": 1.76, "PBE0-D3(BJ)": 2.06, "r²SCAN-D4": 2.16, "B2GP-PLYP-D3(BJ)": 1.91, "CCSD(T)": 1.81}, {"member": "e⁻ + Al(tBu)2 → Al(tBu) + tBu⁻ (X = tBu, tert-butyl)", "ωB97M-V": 1.37, "PBE0-D3(BJ)": 1.58, "r²SCAN-D4": 1.61, "B2GP-PLYP-D3(BJ)": 1.47, "CCSD(T)": 1.38}], "agreement": {"margin": 0.05, "all methods": {"on_each_member's_sign": {"agree": 3, "disagree": 0}, "on_each_pair's_order": {"agree": 2, "disagree": 0, "too_close_to_tell": 1}}, "PBE0-D3(BJ) against ωB97M-V": {"on_each_member's_sign": {"agree": 3, "disagree": 0}, "on_each_pair's_order": {"agree": 3, "disagree": 0}, "mean_difference": 0.28, "mean_absolute_difference_as_percent_of_the_mean_size": 19.8, "mean_absolute_difference_in_changes_between_members_as_percent_of_their_mean_size": 18.7}, "r²SCAN-D4 against ωB97M-V": {"on_each_member's_sign": {"agree": 3, "disagree": 0}, "on_each_pair's_order": {"agree": 2, "disagree": 0, "too_close_to_tell": 1}, "mean_difference": 0.36, "mean_absolute_difference_as_percent_of_the_mean_size": 25.4, "mean_absolute_difference_in_changes_between_members_as_percent_of_their_mean_size": 31.2}, "B2GP-PLYP-D3(BJ) against ωB97M-V": {"on_each_member's_sign": {"agree": 3, "disagree": 0}, "on_each_pair's_order": {"agree": 2, "disagree": 0, "too_close_to_tell": 1}, "mean_difference": 0.193, "mean_absolute_difference_as_percent_of_the_mean_size": 13.6, "mean_absolute_difference_in_changes_between_members_as_percent_of_their_mean_size": 35.9}, "CCSD(T) against ωB97M-V": {"on_each_member's_sign": {"agree": 3, "disagree": 0}, "on_each_pair's_order": {"agree": 3, "disagree": 0}, "mean_difference": 0.06, "mean_absolute_difference_as_percent_of_the_mean_size": 4.2, "mean_absolute_difference_in_changes_between_members_as_percent_of_their_mean_size": 17.2}}}, {"quantity": "the threshold at 0 K of dissociative ionisation, in eV", "methods_and_checks": ["A threshold is the least energy that an electron has to bring for the parts at rest, with no barrier or resonance calculated, and a negative one means that the step gives out energy. Single points in PySCF, in a triple-zeta basis with diffuse functions (quadruple zeta for CCSD(T)), on ωB97X-D3(BJ) structures, with a shared spin–orbit shift and, unless the value is vertical, zero-point energy. A member may never have been made. Each ion has the lowest form that any start reached. Other isomers weren't searched for, and may lie lower. The check that follows covers only the members that are marked as within it. On 16 measured thresholds of dissociative ionisation (of halomethanes, three hydrides and three carbonyls), ωB97M-V is off by a mean of 0.25 eV (2.1%), which passes the limit of 3% that was set beforehand, as do its trends."], "members": [{"member": "e⁻ + AlH(tBu) → Al(tBu)⁺ + H + 2 e⁻ (X = H)", "ωB97M-V": 8.79, "PBE0-D3(BJ)": 8.86, "r²SCAN-D4": 9.01, "B2GP-PLYP-D3(BJ)": 8.88, "CCSD(T)": 9.08}, {"member": "e⁻ + AlMe(tBu) → Al(tBu)⁺ + CH3 + 2 e⁻ (X = Me)", "ωB97M-V": 8.72, "PBE0-D3(BJ)": 8.82, "r²SCAN-D4": 8.81, "B2GP-PLYP-D3(BJ)": 8.79, "CCSD(T)": 8.97}, {"member": "e⁻ + Al(tBu)2 → Al(tBu)⁺ + tBu + 2 e⁻ (X = tBu, tert-butyl)", "ωB97M-V": 8.14, "PBE0-D3(BJ)": 8.17, "r²SCAN-D4": 8.15, "B2GP-PLYP-D3(BJ)": 8.25, "CCSD(T)": 8.48}], "agreement": {"margin": 0.05, "all methods": {"on_each_member's_sign": {"agree": 3, "disagree": 0}, "on_each_pair's_order": {"agree": 2, "disagree": 0, "too_close_to_tell": 1}}, "PBE0-D3(BJ) against ωB97M-V": {"on_each_member's_sign": {"agree": 3, "disagree": 0}, "on_each_pair's_order": {"agree": 2, "disagree": 0, "too_close_to_tell": 1}, "mean_difference": 0.0667, "mean_absolute_difference_as_percent_of_the_mean_size": 0.8, "mean_absolute_difference_in_changes_between_members_as_percent_of_their_mean_size": 10.8}, "r²SCAN-D4 against ωB97M-V": {"on_each_member's_sign": {"agree": 3, "disagree": 0}, "on_each_pair's_order": {"agree": 3, "disagree": 0}, "mean_difference": 0.107, "mean_absolute_difference_as_percent_of_the_mean_size": 1.2, "mean_absolute_difference_in_changes_between_members_as_percent_of_their_mean_size": 32.3}, "B2GP-PLYP-D3(BJ) against ωB97M-V": {"on_each_member's_sign": {"agree": 3, "disagree": 0}, "on_each_pair's_order": {"agree": 3, "disagree": 0}, "mean_difference": 0.09, "mean_absolute_difference_as_percent_of_the_mean_size": 1.1, "mean_absolute_difference_in_changes_between_members_as_percent_of_their_mean_size": 6.2}, "CCSD(T) against ωB97M-V": {"on_each_member's_sign": {"agree": 3, "disagree": 0}, "on_each_pair's_order": {"agree": 3, "disagree": 0}, "mean_difference": 0.293, "mean_absolute_difference_as_percent_of_the_mean_size": 3.4, "mean_absolute_difference_in_changes_between_members_as_percent_of_their_mean_size": 13.8}}}]}